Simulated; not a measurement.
{"formula": "RaGa2", "space_group": "P6/mmm", "property": "optical response and colour of a metal", "method": {"name": "r²SCAN", "program": "dft", "known_error": "In our tests on 21 metals, its reflectance near 633 nm missed the measured one by 4 percentage points in the median, but by 19 to 28 in copper, TiN and AuAl₂, and in an earlier test by 38 in VN."}, "notes": ["The spectrum is that of independent particles, without local fields or spin–orbit coupling. The free electrons' damping isn't calculated, but taken as 0.1 eV. The transitions between bands are smeared by 0.1 eV, and their lifetimes, which would smooth peaks and dips, are left out.", "A reflectance is a flat surface's at normal incidence, and the colour is that of its mirror reflection in daylight. They and ε are means over polarisations. The film is free-standing and has that mean ε, and the sunlight is AM1.5G. The sphere is far smaller than the wavelength, and a value for a range is a mean over photon energy. The dip is the lowest clear local minimum from 390 to 750 nm, and its place is only rough.", "The lowest plasmon is taken as the first energy at which ε₁ rises through zero with an ε₂ under 2, or under 5 if that zero is sharp. The strongest peak of energy loss can lie far higher. Over 8 eV ε₁ often grazes zero, so the plasmon can be many eV wide, and another zero could have counted. Its energy hasn't been tested against measurement.", "The remaining notes are on the crystal's structure and ground state.", "Rough estimates, from structures that learned potentials relaxed, put some other structures of this formula higher, and DFT didn't calculate them.", "Nearly all the compounds of Ra from which the hull is built are copies of like elements' compounds, so a missing competing phase is likelier than usual."], "structure": {"cell": {"a": 4.468, "c": 5.302}, "sites": [["Ra", "1a", 0, 0, 0], ["Ga", "2d", "1/3", "2/3", 0.5]], "relaxed_in": "r²SCAN", "starting_structure": "a guess, made by putting other elements into another crystal's structure, with its cell estimated from like compounds, by learned potentials and a fit to DFT's volumes"}, "values": {"unscreened_plasma_energy_of_free_electrons_eV": 2.66, "least_unscreened_plasma_energy_over_polarisations_eV": 2.09, "polarisation_of_plasmon_and_onset": "across c", "lowest_plasmon_eV": 9.95, "interband_onset_eV": null, "reflectance_percent": {"450 nm": 49, "550 nm": 40, "633 nm": 33, "650 nm": 34}, "permittivity_at_633_nm": {"ε1": 4.7, "ε2": 8.2}, "dip_in_reflectance": {"wavelength_nm": 630, "reflectance_percent": 33}, "interband_ε2": {"0.5 eV": 30, "0.75 eV": 26, "1 eV": 23, "1.25 eV": 26, "1.5 eV": 15, "2 eV": 8.4, "3 eV": 12, "5 eV": 6.7}, "colour_CIELAB": {"L*": 69, "a*": -1, "b*": -9, "C*": 10}, "sunlight_absorbed_by_an_opaque_piece_percent": 53, "daylight_through_a_10_nm_film_percent": 33, "width_of_hyperbolic_range_eV": 0.0, "absorption_of_a_small_sphere_in_water_um2_per_um3": {"400 to 700 nm": 14, "700 to 1350 nm": 7.6}, "mean_interband_ε2_from_800_to_2500_nm": 24}, "ground_state": {"method": "r²SCAN", "program": "dft", "energy_above_hull_meV_per_atom": 0, "magnetic_order": "none"}, "notes_on_the_results": {"notes": ["The free electrons' plasma energy is 2.66 eV (2.9 across c and 2.1 along c). The plasmon is given for light polarised across c, where the crystal conducts best. That polarisation's ε₁ first rises through zero at 0.64 eV, but with an ε₂ of 38 that is too damped to count as a plasmon. The lowest zero that is sharp, or has little loss, is the plasmon at 9.95 eV.", "Up to 8 eV, the mean ε₂ of the transitions between bands has a local peak of 16 at 2.6 eV. For light polarised across c, the ε₂ of the transitions between bands is already over 1 at 0.3 eV, the lowest energy that is looked at, so no onset is given. A clear window, in which it stays under 1 just above the plasmon, is looked for only where the plasmon lies under 5 eV.", "At 633 nm, depending on the polarisation, it reflects 33% across c and 31% along c, a contrast of 2 points.", "Between 0.5 and 5 eV, a small sphere of it in water absorbs with its most prominent peak at 1.84 eV, where its cross-section for each volume is 16 μm² per μm³ and ε is 0.80 + 9.4i for the polarisation that absorbs most. By 5 eV that cross-section has risen further, to 90. The sphere's plasmon needs ε₁ near −3.5 and a small ε₂.", "From 2.65 eV to 5.07 eV, ε₁ is negative for one polarisation and positive for another, and that is the widest of several such stretches. But to count as hyperbolic it has to be larger in size than ε₂ in both, and no such range is 0.05 eV wide. Within that stretch it comes nearest at 3.85 eV, where ε is −5.1 + 7.8i across c and 6.2 + 9.3i along c."]}, "run_times": {"this_property": ["r²SCAN single point with independent-particle optics (3 atoms, 800 k-points, 31 empty bands, k·p interpolation between the k-points): 8.4 min on 4 vCPUs (Intel Xeon)."]}}